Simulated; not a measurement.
{"formula": "Hg2GeSiAs4", "space_group": "I-4", "property": "Seebeck coefficient against doping and temperature", "of": {"carriers": "electrons"}, "method": {"name": "Boltzmann equation at a constant relaxation time, on r²SCAN's bands with spin–orbit coupling and without rVV10", "program": "The DFT code and BoltzTraP2 26.3.1", "known_error": "In our tests on six undoped semimetals at 300 K, it had the wrong sign in four, and missed the measured coefficients by 9 to 177 μV/K. In later tests with the DFT code on ScAs and WSi₂, whose bands overlap by over 1 eV, it had the right signs, and missed their small coefficients by up to 7 μV/K. In our tests on 18 doped crystals with gaps under 1 eV in r²SCAN, it missed 76 measured coefficients by 24 μV/K in the median, and nine in ten by under 100."}, "notes": ["BoltzTraP2 interpolated the bands from 355 k-points that symmetry leaves distinct, and misses further points near the edges by about 2 meV.", "The undoped values hang on the gap, and the coefficient above all on the assumption that electrons and holes have the same relaxation time.", "Each mass is that of one parabolic band with as many electrons and the same conductivity or Seebeck coefficient. Those are of the electrons alone, and count the undoped crystal's own among them.", "The values without an axis are for grains of all orientations side by side.", "While one sign of carrier conducts, the coefficient depends on how the relaxation time changes with energy, and not on its length. The second set of values has scattering in proportion to the density of states, which in doped crystals missed measurements by more, nearly always falling short, and sometimes had the wrong sign.", "Doping only moves the Fermi level in the static crystal's bands, which is crude at 10²¹ per cm³. Phonon drag and polarons are left out, and whether the crystal can be so doped or so heated isn't calculated."], "caution": "Some of these results are doubtful; see the notes after them.", "values": {"net_doping_per_cm3": [1e+18, 1e+19, 1e+20, 1e+21], "seebeck_coefficient_microvolt_per_K": {"300 K": [-86, -35, null, null], "600 K": [-55, -75, null, null], "900 K": [-54, -98, null, null]}, "seebeck_coefficient_with_scattering_by_density_of_states_microvolt_per_K": {"300 K": [-82, -1, null, null], "600 K": [-66, -10, null, null], "900 K": [-48, -21, null, null]}, "seebeck_coefficient_by_axis_microvolt_per_K": {"a": {"300 K": [-93, -39, null, null], "600 K": [-54, -83, null, null], "900 K": [-56, -106, null, null]}, "c": {"300 K": [-79, -30, null, null], "600 K": [-57, -64, null, null], "900 K": [-50, -84, null, null]}}, "conductivity_over_relaxation_time_1e18_per_ohm_m_s": {"300 K": [0.74, 3.5, null, null], "600 K": [1.6, 3.4, null, null], "900 K": [2.9, 3.7, null, null]}, "conductivity_over_relaxation_time_by_axis_1e18_per_ohm_m_s": {"a": {"300 K": [0.53, 3.1, null, null], "600 K": [1.3, 3.0, null, null], "900 K": [2.6, 3.4, null, null]}, "c": {"300 K": [1.2, 4.2, null, null], "600 K": [2.1, 4.1, null, null], "900 K": [3.4, 4.4, null, null]}}, "undoped_seebeck_coefficient_microvolt_per_K": {"300 K": -52, "600 K": -41, "900 K": -47}, "undoped_seebeck_coefficient_with_scattering_by_density_of_states_microvolt_per_K": {"300 K": -118, "600 K": -74, "900 K": -51}, "undoped_seebeck_coefficient_by_axis_microvolt_per_K": {"a": {"300 K": -33, "600 K": -36, "900 K": -48}, "c": {"300 K": -69, "600 K": -48, "900 K": -44}}, "undoped_conductivity_over_relaxation_time_1e18_per_ohm_m_s": {"300 K": 0.52, "600 K": 1.5, "900 K": 2.8}, "undoped_conductivity_over_relaxation_time_by_axis_1e18_per_ohm_m_s": {"a": {"300 K": 0.37, "600 K": 1.3, "900 K": 2.5}, "c": {"300 K": 0.83, "600 K": 2.0, "900 K": 3.4}}, "undoped_carriers_of_each_sign_per_cm3": {"300 K": 7.3e+17, "600 K": 2.9e+18, "900 K": 7.4e+18}, "fermi_level_above_the_conduction_band_bottom_eV": {"300 K": [0.05, 0.25, null, null], "600 K": [0.1, 0.23, null, null], "900 K": [0.15, 0.22, null, null]}, "conductivity_mass_in_electron_masses": {"300 K": [0.051, 0.081, null, null], "600 K": [0.065, 0.086, null, null], "900 K": [0.09, 0.1, null, null]}, "seebeck_mass_in_electron_masses": {"300 K": [0.05, 0.055, null, null], "600 K": [0.052, 0.064, null, null], "900 K": [0.077, 0.093, null, null]}, "highest_power_factor_over_relaxation_time_1e10_W_per_m_K2_s": {"300 K": 2.5, "600 K": 9.9, "900 K": 22}, "doping_at_that_power_factor_per_cm3": {"300 K": 6e+19, "600 K": 7e+19, "900 K": 1e+20}, "seebeck_coefficient_at_that_power_factor_microvolt_per_K": {"300 K": -48, "600 K": -89, "900 K": -123}, "gap_of_these_bands_eV": 0.02}, "structure": {"cell": {"a": 5.916, "c": 11.156}, "sites": [["Hg", "2a", 0, 0, 0], ["Hg", "2c", 0, 0.5, 0.25], ["Ge", "2b", 0, 0, 0.5], ["Si", "2d", 0, 0.5, 0.75], ["As", "8g", 0.2171, 0.2558, 0.6277]], "relaxed_in": "r²SCAN+rVV10", "starting_structure": "a calculated one from the Open Quantum Materials Database"}, "ground_state": {"method": "r²SCAN+rVV10", "program": "dft", "energy_above_hull_meV_per_atom": 47, "magnetic_order": "none"}, "notes_on_the_results": {"notes": ["The undoped crystal's own electrons and holes change the coefficient by 10 μV/K or more up to 10¹⁸ per cm³ at 300 K, up to 10¹⁸ at 600 K and up to 10¹⁹ at 900 K, and the second set's often at heavier doping and lower temperature too. Those values hang on the gap, and on giving electrons and holes the same relaxation time. r²SCAN usually makes a gap too narrow.", "The bands have a gap of 0.02 eV, against a gap or overlap of under 0.05 eV without spin–orbit coupling. A narrow gap or an overlap can change much with the method, and these results with it.", "Within 0.3 eV of their bottom, the conduction bands have minima at Γ (one valley).", "If the real crystal has a gap, even HSE06 may leave it too narrow or closed, since the structure was relaxed without one, which can move the bonds that set it.", "A null Seebeck coefficient at one doping is where the Fermi level would lie over 0.5 eV beyond the gap, which wasn't calculated.", "The highest power factor is sought among the dopings of 10¹⁷ to 10²¹ per cm³ that give the coefficient the carriers' own sign, and leave the Fermi level within 0.5 eV of the gap. At 300, 600 and 900 K it is still rising at one of those limits. At 300 and 600 K its coefficient is under 100 μV/K in size, so the carriers' own conduction of heat would leave a poor thermoelectric.", "The remaining notes are on the crystal's structure and ground state.", "The ground state's bands, in r²SCAN+rVV10, touch or overlap only slightly, and that functional can close a real gap."]}, "run_times": {"this_property": ["r²SCAN single point, 2 runs (8 atoms): 8 s (4×4×4 k-mesh) and 14 s (200 k-points) on 4 vCPUs (AMD EPYC).", "r²SCAN single point with band energies, 4 runs (8 atoms, 128 k-points): from 12 s (bands at 18 k-points) to 30 s (bands at 98 k-points) on 4 vCPUs (AMD EPYC), summing to 73 s.", "r²SCAN single point with band energies (8 atoms, 128 k-points, bands at 545 k-points): 30 s on 16 vCPUs (AMD EPYC).", "r²SCAN+SOC single point with band energies, 4 runs (8 atoms, 5×5×5 k-mesh): from 14 s (bands at 34 k-points) to 38 s (bands at 171 k-points) on 16 vCPUs (AMD EPYC), summing to 1.9 min.", "BoltzTraP2, band interpolation and Boltzmann transport (8 atoms, 10 bands, 355 irreducible k-points): 11 s on 4 vCPUs (AMD EPYC).", "BoltzTraP2, band interpolation and search for valleys (8 atoms, 10 bands, 355 irreducible k-points): 9 s on 4 vCPUs (AMD EPYC).", "Together these used 46 vCPU-minutes."]}}